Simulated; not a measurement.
{"formula": "InGa2Te3", "space_group": "C2/m", "property": "point defect", "of": {"defect": "Te vacancy", "site": ["Te", "4i", 0.4665, 0, 0.6842]}, "method": {"name": "r²SCAN+rVV10 supercell at one k-point, searched from several starting structures in PBEsol, corrected for its size, and set against HSE06's band edges", "program": "VASP 6.6.1, with our DFT code for the band edges and the permittivity, and pydefect 0.10.1 for the correction", "known_error": "Seven anion vacancies' levels were 0.6 eV from measured ones on average; formation energies were 0.5 eV off for Schottky and Frenkel pairs, nearly all in halides, and a like calculation of neutral oxygen vacancies was 0.8 eV off."}, "notes": ["Charges from +2 to −2 were calculated, in a supercell of 48 atoms whose images lie 10.9 Å apart. There, at one mean-value k-point, away from Γ, VASP relaxed 17 defect structures with PBEsol, and then, with r²SCAN+rVV10, the best at each charge that the defect held. A relaxation stops, often at its first step in the second functional, once it is predicted to gain under 4 meV more in the first or 8 meV in the second, and that gain is counted. One that runs out of steps may have up to 50 meV left. The size correction (after Kumagai and Oba) uses a static permittivity of 8.2 to 12.7 by axis. Of three sites it is on the one that is lowest at a charge of 0, by 0.27 and 0.40 eV in PBEsol. Its other charges were started only there, and on another site its levels may differ.", "The remaining notes are on the crystal's structure and ground state.", "The gap in r²SCAN+rVV10 is typically 20 to 30% too narrow, by our tests."], "caution": "Some of these results are doubtful; see the notes after them.", "structure": {"cell": {"a": 17.896, "b": 4.152, "c": 10.808, "beta": 105.94}, "sites": [["In", "4i", 0.1398, 0, 0.4216], ["Ga", "4i", 0.243, 0, 0.2928], ["Ga", "4i", 0.4387, 0, 0.9159], ["Te", "4i", 0.1509, 0, 0.0534], ["Te", "4i", 0.1604, 0, 0.6903], ["Te", "4i", 0.4665, 0, 0.6842]], "relaxed_in": "r²SCAN+rVV10", "starting_structure": "a calculated one, made by putting other elements into a structure from the Materials Project or the Crystallography Open Database and relaxing it with the learned potential PET-OMat"}, "values": {"host_band_gap_eV": 1.61, "stable_charges": [0, -1, -2], "transition_levels": [{"charges": "0/-1", "above_valence_band_eV": 1.06, "below_conduction_band_eV": 0.55}, {"charges": "-1/-2", "above_valence_band_eV": 1.23, "below_conduction_band_eV": 0.39}], "formation_energy_with_fermi_level_at_valence_band_top_eV": {"+2": 1.34, "0": 1.28, "-1": 2.34, "-2": 3.57}, "formation_energy_with_fermi_level_in_mid_gap_eV": 1.28, "growth_for_these_energies": {"favours_the_defect": "most", "chemical_potentials_from_elements_at_0_K_eV": {"Te": -0.83}, "in_equilibrium_with": ["the phases into which the crystal would decompose, in its place", "elemental Ga", "solid GaTe from the Materials Project"]}, "opposite_growth": {"chemical_potentials_from_elements_at_0_K_eV": {"Te": -0.35}, "in_equilibrium_with": ["the phases into which the crystal would decompose, in its place", "solid InTe (structure by analogy)", "solid In₇Te₁₀ from the Materials Project"], "adds_to_formation_energy_eV": 0.48}, "unpaired_electrons": {"0": 0, "-1": 1, "-2": 0}, "capture_of_a_carrier": {"charge_before": -1, "captures": "hole", "zero_phonon_line_eV": 1.06, "relaxation_energy_eV": 0.36, "mean_phonon_energy_meV": 12, "huang_rhys_factor": 30.0, "classical_barrier_to_nonradiative_capture_eV": 0.34, "emission_peak_if_radiative_eV": 0.7, "emission_width_at_300_K_eV": 0.32}}, "ground_state": {"method": "r²SCAN+rVV10", "program": "our DFT code", "energy_above_hull_meV_per_atom": 18, "magnetic_order": "none"}, "notes_on_the_results": {"notes": ["Aligned by the mean electrostatic potential, HSE06's valence-band top lies 0.16 eV below r²SCAN+rVV10's, and its conduction-band bottom 0.22 eV above r²SCAN+rVV10's, whose gap is 1.23 eV with the supercell's settings. These values leave out spin–orbit coupling, which narrows the ground state's gap by 0.06 eV. Unless it is said below, a deep level stays put while those edges move, so its depth changes by that edge's shift.", "No positive state was found to be stable in the gap (though the crossing (+2/0) lies only 0.03 eV inside the valence band).", "At a charge of 0, its nearest Ga (at first 2.68 Å away) moves about 0.3 Å outwards, and its 2 nearest In (at first 2.84 Å away) move about 0.45 Å inwards. At a charge of −1, with one unpaired electron and 46% of the atoms' spin on two Ga and one In, its nearest Ga (at first 2.68 Å away) moves about 0.25 Å inwards, and its 2 nearest In (at first 2.84 Å away) move by 0.3 to 0.7 Å inwards. At a charge of −2, one In atom nearby moves 1.0 Å towards the site, and then has 2 Ga at 2.66 to 2.85 Å, 1 In at 2.87 Å and 2 Te at 3.01 to 3.18 Å.", "At a charge of +2 it or the atoms near it can rearrange, but the best such structure that was found misses being stable by 0.06 eV where it comes nearest: its nearest Ga (at first 2.68 Å away) moves about 0.65 Å outwards, and its 2 nearest In (at first 2.84 Å away) move about 0.5 Å outwards.", "These energies put the crystal 18 meV per atom above its competing phases of other formulas, which is within the functional's error, so it is taken as level with them, which narrows the chemical potentials' range or fixes them.", "At a charge of −1 the defect can capture a hole from the valence-band top, which frees 1.06 eV. The atoms then move, by 8.5 amu^½ Å in mass-weighted distance, and give 0.36 eV to phonons, so the emission peaks at 0.70 eV. Of that relaxation, 0.03 eV is the correction for the cell's size, mostly for the ions' polarisation beyond it. The motion and its forces are only those within the cell. By the forces that set off that motion, the phonons' mean energy is 12 meV, and so the Huang–Rhys factor is 30. That makes the band 0.15 eV wide at half its height in the cold, and 0.32 eV at 300 K. The two states' parabolas cross 0.34 eV up, which is the classical barrier to capture without light. Any error in HSE06's gap passes into these energies. Stiff modes rule the phonons' mean energy, so the Huang–Rhys factor is a lower bound. In our tests in GaN, this method's emission peaks were 0.15 to 0.9 eV too low.", "These numbers aren't settled, and are only for information. With the Fermi level at the valence-band top, the formation energy came out at 1.44 eV at a charge of +1.", "The charge −1 is stable by only 0.08 eV, which is within this method's error, so it may not be stable at all. Only the nearest neighbours are listed, so longer bonds may be left out."]}, "run_times": {"this_property": ["Our DFT code, r²SCAN single point, 2 runs (12 atoms): 10 s (24 k-points) and 35 s (120 k-points) on 4 vCPUs (Intel Xeon).", "Our DFT code, r²SCAN single point with band energies, 4 runs (12 atoms, 24 k-points): from 15 s (bands at 12 k-points) to 30 s (bands at 41 k-points) on 4 vCPUs (Intel Xeon), summing to 86 s.", "Our DFT code, HSE06 single point with band energies (12 atoms, 60 k-points, bands at 6 k-points): 4.6 min on 32 vCPUs (Intel Xeon).", "Our DFT code, r²SCAN single point with band energies (12 atoms, 60 k-points, bands at 4 k-points): 15 s on 4 vCPUs (Intel Xeon 6975P-C).", "Our DFT code, r²SCAN DFPT Γ-point phonons, permittivity and Born charges with their ground state (12 atoms, 60 k-points, further k-points of its own for the field's response): 2.4 min on 16 vCPUs (AMD EPYC).", "pydefect, finite-size charge corrections, 17 runs: 1 to 2 s each on 4 vCPUs (AMD EPYC), summing to 33 s.", "Its runs, timed or not, include those on the perfect crystal, and any on an element, but not those behind its hull of competing phases."]}}